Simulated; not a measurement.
{"formula": "CaYPd4Sn2", "space_group": "P-6m2", "property": "plasma frequency and Fermi velocity", "method": {"name": "r²SCAN", "program": "The DFT code and BoltzTraP2 26.3.1", "known_error": "In our tests on 28 metals, its plasma frequencies missed the measured ones by 13% in the median and were mostly too high, most of all in the magnets Fe and FeSn, at 1.7 and 2.6 times the measured."}, "notes": ["BoltzTraP2 interpolated the bands from 264 irreducible k-points. The sums over the Fermi surface are at 300 K, without spin–orbit coupling. The plasma frequency is Drude's, unscreened. All electrons are taken to have one mean free path λ, which isn't calculated. Correlations that make electrons heavier are left out."], "structure": {"cell": {"a": 4.566, "c": 9.05}, "sites": [["Ca", "1a", 0, 0, 0], ["Y", "1d", "1/3", "2/3", 0.5], ["Pd", "2g", 0, 0, 0.3354], ["Pd", "2h", "1/3", "2/3", 0.1772], ["Sn", "2i", "2/3", "1/3", 0.2502]], "relaxed_in": "r²SCAN", "starting_structure": "a calculated one from the Open Quantum Materials Database"}, "values": {"plasma_frequency_eV": 5.55, "rms_fermi_velocity_1e5_m_per_s": 7.02, "resistivity_times_mean_free_path_1e-16_ohm_m2": 11.7, "lowest_plasma_frequency_eV": 4.17, "highest_plasma_frequency_eV": 6.13, "resistivity_times_mean_free_path_along_best_axis_1e-16_ohm_m2": 9.88, "resistivity_times_mean_free_path_along_worst_axis_1e-16_ohm_m2": 18.4}, "ground_state": {"method": "r²SCAN", "program": "dft", "energy_above_hull_meV_per_atom": 11, "magnetic_order": "none"}, "notes_on_the_results": {"notes": ["The plasma frequency is 6.13 eV in the ab plane and 4.17 along c, with a root mean square of 5.55. On their own k-mesh, these sums have 0.49 states per eV and atom at the Fermi level.", "The resistivity times λ is 9.88 × 10⁻¹⁶ Ω m² in the ab plane and 18.4 along c, with a harmonic mean of 11.7."]}, "run_times": {"this_property": ["r²SCAN single point with band energies, 2 runs (8 atoms, 405 k-points): 23 s (bands at 42 k-points) and 35 s (bands at 135 k-points) on 4 vCPUs.", "r²SCAN single point with band energies, 3 runs (8 atoms, 405 k-points): from 16 s (bands at 264 k-points) to 24 s (bands at 320 k-points) on 16 vCPUs (AMD EPYC), summing to 62 s.", "BoltzTraP2, band interpolation and Boltzmann transport, 3 runs (8 atoms): from 9 s (5 bands, 42 irreducible k-points) to 12 s (6 bands, 135 irreducible k-points) on 4 vCPUs (AMD EPYC), summing to 30 s.", "Together these used 22 vCPU-minutes."]}}